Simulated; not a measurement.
{"formula": "Ca3MgNi2", "space_group": "C2/m", "property": "electric field gradients and quadrupole couplings", "method": {"name": "r²SCAN+rVV10", "program": "our DFT code", "known_error": "In our tests on 74 crystals, 83 quadrupole couplings of various elements lay typically 10% from the measured ones, and within 25% four times in five, though small ones can be far off."}, "notes": ["The gradients are for atoms at rest. Vzz is the tensor's principal value of largest size. A coupling is the size of eQVzz/h, for the isotope's tabulated quadrupole moment Q (Stone, IAEA, INDC(NDS)-0833, 2021). A site's number counts its element's sites in the structure's order."], "caution": "Some of these results are doubtful; see the notes after them.", "values": {"sites": {"Ca1": {"Vzz_1e21_V_per_m2": -2.13, "asymmetry": 0.59, "isotope": "43Ca", "quadrupole_coupling_size_MHz": 2.1, "highest_NQR_line_MHz": 0.434}, "Ca2": {"Vzz_1e21_V_per_m2": 1.37, "asymmetry": 0.35, "isotope": "43Ca", "quadrupole_coupling_size_MHz": 1.35, "highest_NQR_line_MHz": 0.286}, "Ca3": {"Vzz_1e21_V_per_m2": -1.36, "asymmetry": 0.18, "isotope": "43Ca", "quadrupole_coupling_size_MHz": 1.35, "highest_NQR_line_MHz": 0.288}, "Mg": {"Vzz_1e21_V_per_m2": -1.92, "asymmetry": 0.55, "Vzz_axis": "towards a neighbouring Ni", "isotope": "25Mg", "quadrupole_coupling_size_MHz": 9.24, "highest_NQR_line_MHz": 2.63}, "Ni1": {"Vzz_1e21_V_per_m2": 1.0, "asymmetry": 0.94, "isotope": "61Ni", "quadrupole_coupling_size_MHz": 3.91, "highest_NQR_line_MHz": 2.23}, "Ni2": {"Vzz_1e21_V_per_m2": 1.83, "asymmetry": 0.45, "isotope": "61Ni", "quadrupole_coupling_size_MHz": 7.17, "highest_NQR_line_MHz": 3.7}}}, "structure": {"cell": {"a": 17.263, "b": 3.927, "c": 10.709, "beta": 118.31}, "sites": [["Ca", "4i", 0.0895, 0, 0.3957], ["Ca", "4i", 0.1066, 0, 0.995], ["Ca", "4i", 0.3525, 0, 0.2651], ["Mg", "4i", 0.2933, 0, 0.7228], ["Ni", "4i", 0.2585, 0, 0.9495], ["Ni", "4i", 0.2687, 0, 0.4634]], "relaxed_in": "r²SCAN+rVV10", "starting_structure": "a calculated one from the Alexandria database"}, "ground_state": {"method": "r²SCAN+rVV10", "program": "our DFT code", "energy_above_hull_meV_per_atom": 42, "magnetic_order": "none"}, "notes_on_the_results": {"notes": ["The gradient at Ni1 and Ni2 is less sure than the known error says. In our repeats of gradients over 0.3 × 10²¹ V/m² that passed our other checks, our DFT code's and VASP's sizes differed by over a quarter at 17 of 48 sites of Ni and 12 of 44 of Ir, against 4% of all others.", "At Ca1, Ca2, Ca3, Ni1 and Ni2, a coarser mesh of k-points may change the gradient by up to a quarter, or by 0.04 × 10²¹ V/m² where it is small.", "Where the asymmetry is near 1, Vzz's sign and axis say little."]}, "run_times": {"this_property": ["Our DFT code, r²SCAN+rVV10 single point with electric field gradients, 2 runs (12 atoms): 23 s (300 k-points) and 40 s (648 k-points) on 16 vCPUs (AMD EPYC)."]}}